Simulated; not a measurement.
{"formula": "Mg6NiAu5", "space_group": "Cmmm", "property": "plasma frequency and Fermi velocity", "method": {"name": "r²SCAN", "program": "The DFT code and BoltzTraP2 26.3.1", "known_error": "In our tests on 28 metals, its plasma frequencies missed the measured ones by 13% in the median and were mostly too high, most of all in the magnets Fe and FeSn, at 1.7 and 2.6 times the measured."}, "notes": ["BoltzTraP2 interpolated the bands from 5796 irreducible k-points. The sums over the Fermi surface are at 300 K, without spin–orbit coupling. The plasma frequency is Drude's, unscreened. All electrons are taken to have one mean free path λ, which isn't calculated. Correlations that make electrons heavier are left out."], "structure": {"cell": {"a": 4.552, "b": 13.673, "c": 6.512}, "sites": [["Mg", "4k", 0, 0, 0.2461], ["Mg", "8n", 0, 0.3372, 0.243], ["Ni", "2b", 0.5, 0, 0], ["Au", "2c", 0.5, 0, 0.5], ["Au", "4i", 0, 0.1613, 0], ["Au", "4j", 0, 0.1712, 0.5]], "relaxed_in": "r²SCAN", "starting_structure": "a calculated one from the Alexandria database"}, "values": {"plasma_frequency_eV": 7.57, "rms_fermi_velocity_1e5_m_per_s": 11.1, "resistivity_times_mean_free_path_1e-16_ohm_m2": 9.76, "lowest_plasma_frequency_eV": 7.38, "highest_plasma_frequency_eV": 7.74, "resistivity_times_mean_free_path_along_best_axis_1e-16_ohm_m2": 9.41, "resistivity_times_mean_free_path_along_worst_axis_1e-16_ohm_m2": 10.1}, "ground_state": {"method": "r²SCAN", "program": "dft", "energy_above_hull_meV_per_atom": 31, "magnetic_order": "none"}, "notes_on_the_results": {"notes": ["The plasma frequency is 7.74 eV along a, 7.58 along b and 7.38 along c, with a root mean square of 7.57. On their own k-mesh, these sums have 0.30 states per eV and atom at the Fermi level.", "The resistivity times λ is 9.41 × 10⁻¹⁶ Ω m² along a, 9.81 along b and 10.1 along c, with a harmonic mean of 9.76.", "The remaining notes are on the crystal's structure and ground state.", "The crystal's relaxation began in space group P2/m with 12 atoms in the primitive cell, and ended within 0.03 Å of the higher symmetry of space group Cmmm."]}, "run_times": {"this_property": ["r²SCAN single point with band energies, 14 runs (12 atoms, 216 k-points): from 14 s (bands at 108 k-points) to 41 s (bands at 1,159 k-points) on 16 vCPUs (AMD EPYC), summing to 7.0 min.", "BoltzTraP2, band interpolation and Boltzmann transport, 4 runs (12 atoms): from 19 s (7 bands, 108 irreducible k-points) to 59 s (9 bands, 2,114 irreducible k-points) on 4 vCPUs (AMD EPYC), summing to 2.2 min.", "BoltzTraP2, band interpolation and Boltzmann transport (12 atoms, 9 bands, 5,796 irreducible k-points): 2.6 min on 32 vCPUs (AMD EPYC).", "Together these used 3.4 vCPU-hours."]}}